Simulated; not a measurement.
{"formula": "MgFeCrO4", "space_group": "Imma", "property": "surface energy and band edges", "of": {"face": "(0 0 1)", "terminations": ["Mg, with 2 O at 0.93 Å beneath it as cut", "Cr2O4, with Mg at 1.06 Å beneath it as cut"]}, "method": {"name": "r²SCAN+U (U = 2.5 eV on Fe and 1 eV on Cr) on a slab", "program": "dft"}, "notes": ["The cut breaks 5.6 Cr–O (2.00 Å), 5.6 Fe–O (2.04 Å) and 5.6 Mg–O (1.98 Å) bonds per nm², for the two new faces together.", "The slab's two sides differ, so its energy and stress are their means, and any pair of numbers is in the order of the terminations.", "With a U, the d or f electrons at a face may have several states, and no other was sought.", "The slab is bare and stoichiometric. A learned potential (PET-OMat) chose its cut.", "The remaining notes are on the crystal's structure and ground state.", "In our tests on oxides, the gap in r²SCAN with a U missed measured ones by 0.5 eV on average, and was about as often too wide as too narrow.", "r²SCAN+U can choose the wrong magnetic order, or give one to a crystal that really has none."], "caution": "Some of these results are doubtful; see the notes after them.", "structure": {"cell": {"a": 5.944, "b": 5.956, "c": 8.386}, "sites": [["Mg", "4e", 0, 0.25, 0.6267], ["Fe", "4c", 0.25, 0.25, 0.25], ["Cr", "4a", 0, 0, 0], ["O", "8h", 0, 0.0192, 0.2378], ["O", "8i", 0.2257, 0.25, 0.0076]], "relaxed_in": "r²SCAN+U (U = 2.5 eV on Fe and 1 eV on Cr)", "starting_structure": "a calculated one from the Materials Project", "slab": {"atoms": 70, "thickness_A": 21.0, "surface_cell": {"a": 5.94, "b": 5.96, "gamma": 90.0}}}, "values": {"mean_surface_energy_J_per_m2": null, "ionisation_energy_eV": null, "electron_affinity_eV": null}, "ground_state": {"method": "r²SCAN+U", "program": "dft", "energy_above_hull_meV_per_atom": 21, "magnetic_order": "ferrimagnetic"}, "notes_on_the_results": {"notes": ["As cut, the slab has an electric field inside, from a polar cut or from charge that passes between its sides, and it wasn't relaxed. Another termination of this face needn't have one. Such a field tilts a slab's levels, and makes its energy depend on its thickness. So its figures are unreliable, and none is given as a value."], "on_the_method": {"known_error": "None applies, since it gives no value."}}, "run_times": {"this_property": ["The learned potential PET-OMat, first guess at the structure, which DFT may not use (14 atoms): 8 s on 4 vCPUs (AMD EPYC).", "The learned potential PET-OMat, screening and relaxations of candidate slabs, 3 runs (at most 96 atoms): from 3.1 min (1 face) to 9.8 min (12 faces) on 16 vCPUs (AMD EPYC), summing to 16 min.", "r²SCAN+U single point, 17 runs (spin-polarised): from 88 s (84 atoms, 4 k-points, cell with vacuum) to 38 min (140 atoms, 50 k-points, cell with vacuum) on 16 vCPUs (Intel Xeon), summing to 2.2 h.", "r²SCAN+U single point, 3 runs (14 atoms, spin-polarised): from 20 s (80 k-points) to 12 min (1,600 k-points) on 4 vCPUs (Intel Xeon), summing to 13 min.", "r²SCAN+U single point (140 atoms, 50 k-points, spin-polarised, cell with vacuum): 80 min on 32 vCPUs (Intel Xeon).", "r²SCAN+U single point, 3 runs (28 atoms, spin-polarised): from 16 s (54 k-points) to 95 s (105 k-points) on 4 vCPUs, summing to 2.5 min.", "r²SCAN+U single point, 5 runs (spin-polarised): from 17 s (28 atoms, 48 k-points) to 2.3 min (84 atoms, 8 k-points, cell with vacuum) on 16 vCPUs (AMD EPYC), summing to 7.2 min.", "r²SCAN+U single point (14 atoms, 1,400 k-points, spin-polarised): 5 s on one H100 GPU.", "r²SCAN+U relaxation in a fixed cell, 3 runs (84 atoms, spin-polarised, cell with vacuum): from 75 s (4 k-points, 5 steps) to 1.9 min (6 k-points, 5 steps) on 16 vCPUs (AMD EPYC), summing to 4.5 min.", "r²SCAN+U relaxation in a fixed cell (84 atoms, 6 k-points, spin-polarised, cell with vacuum, 5 steps): 7 s on one H100 GPU.", "r²SCAN+U relaxation in a fixed cell, 4 runs (140 atoms, spin-polarised, cell with vacuum): from 3.3 min (4 k-points, 4 steps) to 12 min (12 k-points, 6 steps) on 16 vCPUs (Intel Xeon), summing to 26 min.", "r²SCAN+U single point with band energies, 4 runs (140 atoms, spin-polarised, cell with vacuum): from 8.8 min (9 k-points, bands at 16 k-points) to 18 min (8 k-points, bands at 22 k-points) on 16 vCPUs (Intel Xeon), summing to 52 min.", "r²SCAN+U single point with band energies (14 atoms, 48 k-points, bands at 1 k-point, spin-polarised): 13 s on 4 vCPUs (Intel Xeon).", "HSE06 single point with band energies (14 atoms, 48 k-points, bands at 1 k-point, spin-polarised): 46 s on 16 vCPUs (Intel Xeon).", "HSE06 single point, 4 runs (84 atoms, spin-polarised, cell with vacuum): from 6.7 min (4 k-points) to 18 min (6 k-points) on 16 vCPUs (Intel Xeon), summing to 54 min.", "Together these used 122 vCPU-hours and 12 s of an H100.", "These runs were for 6 cuts of its faces together."]}}